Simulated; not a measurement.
{"formula": "Y4ZrIn5", "space_group": "P4/mmm", "property": "orbital make-up of the electronic states", "method": {"name": "r²SCAN, with Löwdin's projections of the states", "program": "our DFT code", "known_error": "In our tests on 61 crystals, our DFT code and VASP agreed within 0.05 eV on a centre and 1 point on a share nine times in ten, but another choice of orbitals often changes a share by 10 to 60% of itself, and typically moves a centre by 0.1 eV, or by 0.3 for an early metal's d and 0.7 for a metal's p."}, "notes": ["Our DFT code projects the states on free atoms' orbitals, made orthogonal by Löwdin's method, and our own script averages over energy, so counts and shares are approximate.", "A shell's centre is the mean energy of the middle 80% of its filled states, over all its element's atoms, and its marks are the means around their 10% and 90% points. Its count includes its share of the bonds, so a formally empty shell has one too.", "Energies are from the Fermi level, and states are counted down to −17 eV. A shell may have gaps between its marks, so its centre is a mean and needn't be a level. Weight in a distant band can pull a mark far out, and the centre too.", "Densities of states are of both spins, and are converged to about 5%, except beside narrow peaks and in dips. Those at the Fermi level are averaged over about 0.1 eV, so beside a steep edge they take in its tail.", "The rest of the states lies in shells that aren't named, such as most elements' outer s, or in no orbital, as between the atoms. Most metals' empty p shells aren't projected on, so their neighbours' counts and shares take in part of that weight.", "The d shell of Y is wide enough to take in part of the neighbours' states, so its weight in the filled states and at the Fermi level can be too high.", "These states are calculated without spin–orbit coupling, which would split In 5p."], "caution": "The crystal's structure or ground state is in some doubt; see the notes after the results.", "structure": {"cell": {"a": 3.383, "c": 22.101}, "sites": [["Y", "2g", 0, 0, 0.1944], ["Y", "2g", 0, 0, 0.3981], ["Zr", "1a", 0, 0, 0], ["In", "1d", 0.5, 0.5, 0.5], ["In", "2h", 0.5, 0.5, 0.0926], ["In", "2h", 0.5, 0.5, 0.2965]], "relaxed_in": "r²SCAN", "starting_structure": "a calculated one from the Alexandria database"}, "values": {"filled_shells": {"Y 4d": {"electrons_per_atom": 2.1, "centre_eV": -1.86, "lower_mark_eV": -5.5, "upper_mark_eV": -0.3}, "Zr 4d": {"electrons_per_atom": 3.1, "centre_eV": -1.52, "lower_mark_eV": -4.7, "upper_mark_eV": -0.2}, "In 5s": {"electrons_per_atom": 1.1, "centre_eV": -5.85, "lower_mark_eV": -7.5, "upper_mark_eV": -3.0}, "In 5p": {"electrons_per_atom": 2.2, "centre_eV": -2.29, "lower_mark_eV": -5.7, "upper_mark_eV": -0.7}}, "states_at_the_fermi_level_per_eV_per_atom": 0.61, "mean_states_per_eV_per_atom_in_ranges_from_the_fermi_level": {"−1.5 to 0 eV": 0.68, "−0.3 to 0 eV": 0.51, "0 to 0.3 eV": 0.61, "0 to 1.5 eV": 0.69}, "shares_at_the_fermi_level_percent": {"Y 4d": 52, "Zr 4d": 21, "In 5p": 20, "In 5s": 3, "the rest": 5}, "states_at_the_fermi_level_per_eV_per_atom_of_its_element": {"Y 4d": 0.78, "Zr 4d": 1.26, "In 5s": 0.035, "In 5p": 0.24}}, "ground_state": {"method": "r²SCAN", "program": "our DFT code", "energy_above_hull_meV_per_atom": 30, "magnetic_order": "antiferromagnetic", "kind_of_order_is_decided_in_this_method": false}, "notes_on_the_results": {"notes": ["Within 1.5 eV of the Fermi level the density of states, per eV and atom and averaged over about 0.1 eV, is highest (0.87) at −1.20 eV. Within 1.5 eV of the Fermi level it is lowest (0.48) at −0.20 eV.", "The remaining notes are on the crystal's structure and ground state.", "The magnetic order is undecided, since the lowest states are too close to rank with confidence. DFT often gives a metal weak moments that the real one lacks, so this one's may not be real."]}, "run_times": {"this_property": ["Our DFT code, r²SCAN single point with density of states (10 atoms, 363 k-points, 1,083-point k-mesh for the density of states, spin-polarised): 2.1 min on 16 vCPUs (Intel Xeon)."]}}